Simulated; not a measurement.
{"formula": "Sm2US5", "space_group": "Pnma", "property": "refractive index and optical absorption", "method": {"name": "r²SCAN by independent particles, moved to HSE06's gap, without excitons, local fields, phonons or spin–orbit coupling", "program": "our DFT code", "known_error": "In our test on PbTe, whose gap spin–orbit coupling nearly closes, this method falsely made it a solar cell of 28% efficiency."}, "notes": ["Spin–orbit coupling, which is left out, splits a partly filled f shell, and may change the gap and this spectrum markedly.", "The onsets share the error of HSE06's gap. We have no test on such magnets, and in our tests on four magnetic dioxides of actinides HSE06 missed the measured gap by 0.3 eV on average.", "The remaining notes are on the crystal's structure and ground state.", "Sm is calculated as trivalent, with its 4f electrons held in the core, so their moment and levels are left out. Its PAW file is pslibrary's, regenerated with an added f projector that was set by agreement with VASP.", "Sm's empty 4f level may really lie below the conduction band, and narrow the gap.", "A partly filled 5f shell has several states in r²SCAN, and a calculation can end in one that is up to 0.1 eV per atom above the lowest, with another gap and another ranking of the magnetic orders.", "The ground state's moments on uranium are the spins alone, without the orbital moments that spin–orbit coupling brings. The real moments on uranium, and their order, may be quite different, or they may vanish.", "r²SCAN puts the filled 5f levels of uranium too high and the empty ones too low, so the real gap may be much wider than r²SCAN's.", "The ground state's band edges weren't searched for again with spin–orbit coupling, so its gap with that may be too wide. The ground state's two gaps alone don't show whether spin–orbit coupling has inverted the bands.", "With spin–orbit coupling a gap in r²SCAN is usually too narrow, unless the bands are inverted, so it needn't be nearer the real one than the gap without.", "The ground state's values with spin–orbit coupling are our DFT code's without it, plus the changes that VASP finds in r²SCAN, since our DFT code can't add it with our PAW files that hold 4f electrons in the core.", "r²SCAN can choose the wrong magnetic order, or give one to a crystal that really has none."], "caution": "Some of these results are doubtful; see the notes after them.", "values": {"refractive_index_at_long_wavelengths": 2.7, "electronic_permittivity": 7.3, "refractive_index_at_589_nm": 2.94, "refractive_index_at_589_nm_by_polarisation": {"along a": 2.89, "along b": 2.99, "along c": 2.94}, "birefringence_at_long_wavelengths": 0.154, "birefringence_at_589_nm": 0.098, "abbe_number": null, "onset_of_direct_absorption_at_1_per_μm_eV": 1.68, "onset_above_band_gap_eV": 0.14, "onset_of_direct_absorption_at_10_per_μm_eV": 2.61, "direct_absorption_at_589_nm_per_μm": 1.9, "efficiency_of_an_ideal_solar_cell_0.5_μm_thick_by_direct_absorption_percent": 26.8}, "structure": {"cell": {"a": 11.834, "b": 8.061, "c": 7.486}, "sites": [["Sm", "8d", 0.1779, 0.0006, 0.0181], ["U", "4c", 0.4893, 0.25, 0.0749], ["S", "4c", 0.2153, 0.25, 0.2993], ["S", "4c", 0.3148, 0.25, 0.8272], ["S", "4c", 0.4995, 0.25, 0.4585], ["S", "8d", 0.0982, 0.0425, 0.6605]], "relaxed_in": "r²SCAN", "starting_structure": "a calculated one from the Materials Project"}, "ground_state": {"method": "r²SCAN", "program": "our DFT code", "energy_above_hull_meV_per_atom": 0, "magnetic_order_without_4f_moments": "ferromagnetic", "kind_of_order_is_decided_in_this_method": false}, "notes_on_the_results": {"notes": ["Spin–orbit coupling takes much of r²SCAN's gap, so this spectrum, which lacks it, may be far from the real one.", "Every transition is moved up by 1.32 eV, which makes the least direct gap 1.54 eV, as in HSE06. That is also its band gap.", "The transition across r²SCAN's least direct gap, at Γ, is weak: its Kane energy 2|p|²/m is 0.02 eV, as a mean over polarisations (0.00 along a, 0.05 along b and 0.00 along c). The first transition at that point whose mean Kane energy is 1 eV or more lies 1.90 eV higher.", "Some polarisation reaches 1 per μm at 1.58 eV, and at 1.98 eV all of them do, a spread of 0.41 eV. By axis, it is first reached at 1.98 eV along a, 1.58 eV along b and 1.98 eV along c.", "Up to 9 eV, the mean ε₂, smoothed, has peaks of 1.1 at 1.9 eV, 1.6 at 2.5 eV and 10 at 7.0 eV.", "Light of 589 nm lies above the direct gap, so the index there is the real part of a complex one, which we haven't tested and which can change fast with the wavelength. The mean index rises by 0.0579 from 656 to 486 nm, for an Abbe number of 33.6, which doesn't count, since the crystal absorbs at or near those wavelengths.", "Sunlight (AM1.5G) offers 27.5 mA/cm² above the band gap of 1.54 eV, of which a film 500 nm thick on a mirror, with no reflection at its front, absorbs 23.4. With only the radiative loss of a perfect absorber with that gap, a film's efficiency would be 26.8%. That is as uncertain as the absorption near the edge.", "The shift exceeds the gap that it corrects, so the strength of the absorption near the edge is uncertain. Where that absorption is strong, the index is uncertain too, even at long wavelengths. In a magnet one shift for all transitions is crude, and those within an ion's own shell, which colour many such crystals, are missing. With uranium, spin–orbit coupling could lower the edge by anything from almost nothing to about 1.2 eV, depending on which states form it. If p, d or f levels of uranium form a band edge, spin–orbit coupling mixes them, which can brighten a weak or forbidden transition, though not one that parity forbids, and can shrink the spread between polarisations. The 4f electrons of Sm are held in the core, so every transition from or to them is missing, and the real crystal can absorb light below these onsets. r²SCAN misplaces the f levels of uranium, so the transitions from or to them are unreliable.", "The remaining notes are on the crystal's structure and ground state.", "The magnetic order is undecided, since the lowest states are too close to rank with confidence.", "The gap depends on the order: in r²SCAN and on the same k-points, another state, with opposed spins and no net moment, has a gap that is 0.10 eV wider."]}, "run_times": {"this_property": ["Our DFT code, HSE06 single point with band energies, 2 runs (32 atoms, 18 k-points, bands at 6 k-points, spin-polarised): 30 to 32 min each on 32 vCPUs (AMD EPYC).", "Our DFT code, PBEsol+U single point, 2 runs (32 atoms, 4 k-points, spin-polarised): 34 to 91 s each on 4 vCPUs (AMD EPYC).", "Our DFT code, PBEsol+U search for the lowest filling of the orbitals (32 atoms, 4 k-points, spin-polarised, light settings): 81 s on 4 vCPUs (AMD EPYC).", "Our DFT code, r²SCAN single point with independent-particle optics, 2 runs (32 atoms, 72 k-points, spin-polarised): 3.0 min (1 k-point for the optics, 127 empty bands) and 44 min (221 empty bands) on 16 vCPUs (AMD EPYC).", "Together these used 46 vCPU-hours."]}}